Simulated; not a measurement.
{"series": "Cl on As in InAs", "what_changes": "the dopant's concentration, and with it the shape of its ordered array", "about": "These values are gathered from the members' own records, and the series may have further members that aren't given here. A pair of members is compared in the methods that have both. The methods disagree on it if two put it in opposite orders, each by more than any stated margin, and it's otherwise too close to tell if one is within that margin. Signs are counted likewise. A percentage is null where the mean size is within the margin. Agreement between methods doesn't show that they're right.", "quantities": [{"quantity": "free electrons for each dopant, with holes negative", "methods_and_checks": ["Plane-wave PAW calculations in VASP 6.6.1 (our patched build) of ordered supercells with the undoped lattice, on r²SCAN's structures (with rVV10 in a layered host), with no spin–orbit coupling. Our own script unfolds their bands onto the host's."], "members": [{"member": "1.56% of the As sites (2.8×10²⁰ cm⁻³)", "note": "It lowers its site's symmetry to the point group mm2. In TASK and LAK other states lie between the host's edges, so the cell's own gap is narrower.", "r²SCAN": 0.0, "TASK": 0.0, "LAK": 0.0}, {"member": "3.12% of the As sites (5.6×10²⁰ cm⁻³)", "note": "It lowers its site's symmetry to the point group mm2. Here the host is distorted throughout the cell, which changes its bands too. In HSE06 and r²SCAN a band edge isn't well defined. In TASK and LAK other states lie between the host's edges, so the cell's own gap is narrower.", "HSE06": 0.0, "r²SCAN": 0.0, "TASK": 0.0, "LAK": 0.0}, {"member": "6.25% of the As sites (1.1×10²¹ cm⁻³)", "note": "It lowers its site's symmetry to the point group mm2. Here the host is distorted throughout the cell, which changes its bands too. In HSE06, r²SCAN, TASK and LAK a band edge isn't well defined.", "HSE06": 0.0, "r²SCAN": 0.0, "TASK": 0.0, "LAK": 0.0}], "agreement": {"margin": 0.15, "all methods": {"on_each_member's_sign": {"agree": 0, "disagree": 0, "too_close_to_tell": 3}, "on_each_pair's_order": {"agree": 0, "disagree": 0, "too_close_to_tell": 3}}, "TASK against r²SCAN": {"on_each_member's_sign": {"agree": 0, "disagree": 0, "too_close_to_tell": 3}, "on_each_pair's_order": {"agree": 0, "disagree": 0, "too_close_to_tell": 3}, "mean_difference": 0.0, "mean_absolute_difference_as_percent_of_the_mean_size": null, "mean_absolute_difference_in_changes_between_members_as_percent_of_their_mean_size": null}, "LAK against r²SCAN": {"on_each_member's_sign": {"agree": 0, "disagree": 0, "too_close_to_tell": 3}, "on_each_pair's_order": {"agree": 0, "disagree": 0, "too_close_to_tell": 3}, "mean_difference": 0.0, "mean_absolute_difference_as_percent_of_the_mean_size": null, "mean_absolute_difference_in_changes_between_members_as_percent_of_their_mean_size": null}, "HSE06 against r²SCAN": {"on_each_member's_sign": {"agree": 0, "disagree": 0, "too_close_to_tell": 2}, "on_each_pair's_order": {"agree": 0, "disagree": 0, "too_close_to_tell": 1}, "mean_difference": 0.0, "mean_absolute_difference_as_percent_of_the_mean_size": null, "mean_absolute_difference_in_changes_between_members_as_percent_of_their_mean_size": null}}}, {"quantity": "the gap between the cell's own filled and empty bands, at the undoped lattice, in eV", "methods_and_checks": ["Plane-wave PAW calculations in VASP 6.6.1 (our patched build) of ordered supercells with the undoped lattice, on r²SCAN's structures (with rVV10 in a layered host), with no spin–orbit coupling. Our own script unfolds their bands onto the host's. It's over the k-points that were run, and counts the dopant's own bands. It's negative where they overlap, and isn't given where the carriers are clearly free or a band is partly filled. "], "members": [{"member": "1.56% of the As sites (2.8×10²⁰ cm⁻³)", "note": "It lowers its site's symmetry to the point group mm2. In TASK and LAK other states lie between the host's edges, so the cell's own gap is narrower.", "r²SCAN": 0.312, "TASK": 0.733, "LAK": 0.636}, {"member": "3.12% of the As sites (5.6×10²⁰ cm⁻³)", "note": "It lowers its site's symmetry to the point group mm2. Here the host is distorted throughout the cell, which changes its bands too. In HSE06 and r²SCAN a band edge isn't well defined. In TASK and LAK other states lie between the host's edges, so the cell's own gap is narrower.", "HSE06": 0.643, "r²SCAN": 0.427, "TASK": 0.839, "LAK": 0.735}, {"member": "6.25% of the As sites (1.1×10²¹ cm⁻³)", "note": "It lowers its site's symmetry to the point group mm2. Here the host is distorted throughout the cell, which changes its bands too. In HSE06, r²SCAN, TASK and LAK a band edge isn't well defined.", "HSE06": 0.841, "r²SCAN": 0.612, "TASK": 1.0, "LAK": 0.891}], "agreement": {"margin": 0.01, "all methods": {"on_each_member's_sign": {"agree": 3, "disagree": 0}, "on_each_pair's_order": {"agree": 3, "disagree": 0}}, "TASK against r²SCAN": {"on_each_member's_sign": {"agree": 3, "disagree": 0}, "on_each_pair's_order": {"agree": 3, "disagree": 0}, "mean_difference": 0.407, "mean_absolute_difference_as_percent_of_the_mean_size": 90.4, "mean_absolute_difference_in_changes_between_members_as_percent_of_their_mean_size": 11.0}, "LAK against r²SCAN": {"on_each_member's_sign": {"agree": 3, "disagree": 0}, "on_each_pair's_order": {"agree": 3, "disagree": 0}, "mean_difference": 0.304, "mean_absolute_difference_as_percent_of_the_mean_size": 67.4, "mean_absolute_difference_in_changes_between_members_as_percent_of_their_mean_size": 15.0}, "HSE06 against r²SCAN": {"on_each_member's_sign": {"agree": 2, "disagree": 0}, "on_each_pair's_order": {"agree": 1, "disagree": 0}, "mean_difference": 0.223, "mean_absolute_difference_as_percent_of_the_mean_size": 42.8, "mean_absolute_difference_in_changes_between_members_as_percent_of_their_mean_size": 7.0}}}, {"quantity": "the change in the gap between the host's band edges, at the undoped lattice, in eV", "methods_and_checks": ["Plane-wave PAW calculations in VASP 6.6.1 (our patched build) of ordered supercells with the undoped lattice, on r²SCAN's structures (with rVV10 in a layered host), with no spin–orbit coupling. Our own script unfolds their bands onto the host's. None of these functionals has the carriers' dynamical screening, which narrows a real doped crystal's gap, and only the hybrid has part of their exchange. The gap's narrowing by carriers missed our check: for Si in β-Ga₂O₃ and Zn in GaAs, HSE06 gave only about 12% of that inferred from measurements, and the meta-GGAs about 5%. For 11 isovalent dopants in tetrahedral hosts and In₂O₃, HSE06's change of gap, with the lattice free, always had the measured sign, and a median error of 0.02 eV, or 18% (15 to 34% in the meta-GGAs). It missed our check on the differences between one host's dopants. The array's shape matters. For 147 dopants in two shapes of cell, scaled to one concentration, r²SCAN's change of gap differed by a median of 0.012 eV (28% of it), and for one in ten by over 0.04 eV, or more than its own size. The edges are the host's own, at Γ and at Γ, and each is the mean of any states that the dopant splits, at one k-point of the cell. Its own states, a split-off one or another valley may lie further into the gap."], "members": [{"member": "1.56% of the As sites (2.8×10²⁰ cm⁻³)", "note": "It lowers its site's symmetry to the point group mm2. In TASK and LAK other states lie between the host's edges, so the cell's own gap is narrower.", "r²SCAN": 0.218, "TASK": 0.142, "LAK": 0.134}, {"member": "3.12% of the As sites (5.6×10²⁰ cm⁻³)", "note": "It lowers its site's symmetry to the point group mm2. Here the host is distorted throughout the cell, which changes its bands too. In HSE06 and r²SCAN a band edge isn't well defined. In TASK and LAK other states lie between the host's edges, so the cell's own gap is narrower.", "TASK": 0.284, "LAK": 0.264}, {"member": "6.25% of the As sites (1.1×10²¹ cm⁻³)", "note": "It lowers its site's symmetry to the point group mm2. Here the host is distorted throughout the cell, which changes its bands too. In HSE06, r²SCAN, TASK and LAK a band edge isn't well defined."}], "agreement": {"margin": 0.01, "all methods": {"on_each_member's_sign": {"agree": 2, "disagree": 0}, "on_each_pair's_order": {"agree": 1, "disagree": 0}}, "LAK against TASK": {"on_each_member's_sign": {"agree": 2, "disagree": 0}, "on_each_pair's_order": {"agree": 1, "disagree": 0}, "mean_difference": -0.014, "mean_absolute_difference_as_percent_of_the_mean_size": 6.6, "mean_absolute_difference_in_changes_between_members_as_percent_of_their_mean_size": 8.5}}}, {"quantity": "the change in the gap once the lattice is free, in eV", "methods_and_checks": ["Plane-wave PAW calculations in VASP 6.6.1 (our patched build) of ordered supercells with the undoped lattice, on r²SCAN's structures (with rVV10 in a layered host), with no spin–orbit coupling. Our own script unfolds their bands onto the host's. None of these functionals has the carriers' dynamical screening, which narrows a real doped crystal's gap, and only the hybrid has part of their exchange. The gap's narrowing by carriers missed our check: for Si in β-Ga₂O₃ and Zn in GaAs, HSE06 gave only about 12% of that inferred from measurements, and the meta-GGAs about 5%. For 11 isovalent dopants in tetrahedral hosts and In₂O₃, HSE06's change of gap, with the lattice free, always had the measured sign, and a median error of 0.02 eV, or 18% (15 to 34% in the meta-GGAs). It missed our check on the differences between one host's dopants. The array's shape matters. For 147 dopants in two shapes of cell, scaled to one concentration, r²SCAN's change of gap differed by a median of 0.012 eV (28% of it), and for one in ten by over 0.04 eV, or more than its own size. The edges are the host's own, at Γ and at Γ, and each is the mean of any states that the dopant splits, at one k-point of the cell. Its own states, a split-off one or another valley may lie further into the gap. To that is added the undoped host's change of gap, in r²SCAN, under the strain that would free the doped cell."], "members": [{"member": "1.56% of the As sites (2.8×10²⁰ cm⁻³)", "note": "It lowers its site's symmetry to the point group mm2. In TASK and LAK other states lie between the host's edges, so the cell's own gap is narrower.", "r²SCAN": 0.219, "TASK": 0.144, "LAK": 0.136}, {"member": "3.12% of the As sites (5.6×10²⁰ cm⁻³)", "note": "It lowers its site's symmetry to the point group mm2. Here the host is distorted throughout the cell, which changes its bands too. In HSE06 and r²SCAN a band edge isn't well defined. In TASK and LAK other states lie between the host's edges, so the cell's own gap is narrower.", "TASK": 0.288, "LAK": 0.268}, {"member": "6.25% of the As sites (1.1×10²¹ cm⁻³)", "note": "It lowers its site's symmetry to the point group mm2. Here the host is distorted throughout the cell, which changes its bands too. In HSE06, r²SCAN, TASK and LAK a band edge isn't well defined."}], "agreement": {"margin": 0.01, "all methods": {"on_each_member's_sign": {"agree": 2, "disagree": 0}, "on_each_pair's_order": {"agree": 1, "disagree": 0}}, "LAK against TASK": {"on_each_member's_sign": {"agree": 2, "disagree": 0}, "on_each_pair's_order": {"agree": 1, "disagree": 0}, "mean_difference": -0.014, "mean_absolute_difference_as_percent_of_the_mean_size": 6.5, "mean_absolute_difference_in_changes_between_members_as_percent_of_their_mean_size": 8.3}}}, {"quantity": "the lattice's mean linear strain over the dopants' density, in Å³", "methods_and_checks": ["r²SCAN in VASP 6.6.1 (our patched build): the stress of an ordered supercell, relaxed at the undoped lattice, over the host's stiffness. Against measured lattices, for 17 dopants in Si, Ge, diamond, GaAs, GaSb and two oxides, the median error in the strain over the dopants' density was 0.25 Å³, or 9%, with every sign right, which passed our check. In those oxides, Nb's in SrTiO₃ was 1% too large, and Sn's in In₂O₃ 37% too small. It has no layered host."], "members": [{"member": "1.56% of the As sites (2.8×10²⁰ cm⁻³)", "note": "It lowers its site's symmetry to the point group mm2. In TASK and LAK other states lie between the host's edges, so the cell's own gap is narrower.", "r²SCAN": -0.35}, {"member": "3.12% of the As sites (5.6×10²⁰ cm⁻³)", "note": "It lowers its site's symmetry to the point group mm2. Here the host is distorted throughout the cell, which changes its bands too. In HSE06 and r²SCAN a band edge isn't well defined. In TASK and LAK other states lie between the host's edges, so the cell's own gap is narrower.", "r²SCAN": -0.4}, {"member": "6.25% of the As sites (1.1×10²¹ cm⁻³)", "note": "It lowers its site's symmetry to the point group mm2. Here the host is distorted throughout the cell, which changes its bands too. In HSE06, r²SCAN, TASK and LAK a band edge isn't well defined.", "r²SCAN": -0.75}]}]}